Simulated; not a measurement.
{"formula": "SrAg4As2", "space_group": "P4_2/mnm", "property": "Bader charges", "method": {"name": "r²SCAN, with Bader's analysis of the density", "program": "our DFT code", "known_error": "In our tests on over 100 crystals, our DFT code's and VASP's mean charges of an element differed by 0.01 e in the median, and by about 0.3 e at most, in perchlorates, where our DFT code's match a calculation with all the electrons."}, "notes": ["A Bader charge is not an oxidation state: in a salt it's usually smaller, and in an alloy it also counts how the atoms share the space.", "Our own script averages the atoms' charges, and gives any maximum of the density on a bond between two like atoms of a non-metal or metalloid to those atoms.", "Electrons between the atoms, as in an electride, count as an atom's unless the density has a maximum there."], "caution": "The crystal's structure or ground state is in some doubt; see the notes after the results.", "structure": {"cell": {"a": 8.156, "c": 4.34}, "sites": [["Sr", "2a", 0, 0, 0], ["Ag", "8i", 0.1593, 0.5869, 0], ["As", "4f", 0.2832, 0.2832, 0]], "relaxed_in": "r²SCAN", "starting_structure": "a calculated one from the Alexandria database"}, "values": {"mean_charges_e": {"Sr": 1.45, "Ag": 0.04, "As": -0.8}, "mean_basin_volumes_Å3": {"Sr": 19.1, "Ag": 19.2, "As": 24.3}}, "ground_state": {"method": "r²SCAN", "program": "our DFT code", "energy_above_hull_meV_per_atom": 7, "magnetic_order": "none"}, "notes_on_the_results": {"notes": ["The remaining notes are on the crystal's structure and ground state.", "Learned potentials relaxed some other structures of this formula and put them higher, and DFT didn't calculate them, so one may still be lower."]}, "run_times": {"this_property": ["Our DFT code, r²SCAN single point with Bader charges (14 atoms, 300 k-points): 40 s on 4 vCPUs (AMD EPYC)."]}}